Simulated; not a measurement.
{"formula": "Sr2Mg16Ag", "space_group": "R3m", "property": "Bader charges", "method": {"name": "r²SCAN, with Bader's analysis of the density", "program": "our DFT code", "known_error": "In our tests on over 100 crystals, our DFT code's and VASP's mean charges of an element differed by 0.01 e in the median, and by about 0.3 e at most, in perchlorates, where our DFT code's match a calculation with all the electrons."}, "notes": ["A Bader charge is not an oxidation state: in a salt it's usually smaller, and in an alloy it also counts how the atoms share the space.", "Our own script averages the atoms' charges, and gives any maximum of the density on a bond between two like atoms of a non-metal or metalloid to those atoms.", "Electrons between the atoms, as in an electride, count as an atom's unless the density has a maximum there."], "caution": "Some of these results are doubtful; see the notes after them.", "structure": {"cell": {"a": 10.418, "c": 15.288}, "sites": [["Sr", "3a", 0, 0, 0], ["Sr", "3a", 0, 0, 0.3289], ["Mg", "3a", 0, 0, 0.5788], ["Mg", "9b", 0.1657, 0.8343, 0.8442], ["Mg", "9b", 0.1666, 0.8334, 0.1517], ["Mg", "9b", 0.1707, 0.8293, 0.4982], ["Mg", "18c", 0.0379, 0.3714, 0.332], ["Ag", "3a", 0, 0, 0.7679]], "relaxed_in": "r²SCAN", "starting_structure": "a calculated one from the Alexandria database"}, "values": {"mean_charges_e": {"Sr": 1.29, "Mg": null, "Ag": -1.91}, "mean_basin_volumes_Å3": {"Sr": 23.5, "Mg": 17.6, "Ag": 40.2}, "electrons_outside_the_atoms_per_formula_unit": null}, "ground_state": {"method": "r²SCAN", "program": "our DFT code", "energy_above_hull_meV_per_atom": 26, "magnetic_order": "none"}, "notes_on_the_results": {"notes": ["The density has maxima away from the nuclei, whose 10.61 electrons per formula unit belong to no atom.", "Some are so faint that a small change of the density could remove them. Mg has +0.62 e with them and about −0.04 without, so its charge is not settled.", "The basins leave out 23% of the cell, where the density is under 0.001 electrons per bohr³ or belongs to no atom."]}, "run_times": {"this_property": ["Our DFT code, r²SCAN single point with Bader charges (19 atoms, 200 k-points): 48 s on 16 vCPUs (AMD EPYC)."]}}